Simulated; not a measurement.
{"formula": "Ca(SH)Cl", "space_group": "C2/m", "property": "relaxed structure and formation energy", "method": {"name": "r²SCAN+rVV10", "program": "dft", "known_error": "On layered crystals in our tests, it missed measured formation enthalpies by 0.08 eV per atom and volumes by 1.9% on average. Its competing phases and elements may have used any of our builds. Put on one zero, their energies agreed within 0.13 meV per atom in nine of ten, but about one magnetic run in fifty ended in another state."}, "notes": ["A learned potential took the relaxation's first steps, and DFT finished it. No distortion of lower symmetry was looked for, except any that an order of spins or orbitals brings, so the crystal may be unstable against one.", "The hull is built from a list of measured and predicted phases of these elements, in the same method. Most of those were relaxed by a learned potential and then loosely by DFT, which in a few left the potential's cell as it was.", "The formation energy leaves out zero-point energy, which matters with so much hydrogen.", "The formation energy is relative to fcc Ca, H₂ molecules, orthorhombic S₈ and Cl₂ molecules.", "Our list of phases has no other structure of this formula, so none was compared.", "The gap in r²SCAN+rVV10 is typically 20 to 30% too narrow, by our tests."], "values": {"formation_energy_eV_per_atom": -1.689, "energy_above_hull_meV_per_atom": 51, "cohesive_energy_eV_per_atom": 3.92, "band_gap_eV": 4.15, "gap_is_direct": false, "least_direct_gap_eV": 4.24, "density_g_per_cm3": 1.96, "volume_Å3_per_atom": 22.99, "magnetic_order": "none", "dimensions_of_bonding": 2, "is_polar": false, "nearest_neighbours_Å": {"H–S": 1.34, "Ca–Cl": 2.74}, "neighbours": {"Ca": "3 Cl (1 at 2.74 and 2 at 2.79 Å) and 3 S (2 at 2.79 and 1 at 2.83 Å) [CaCl₃S₃ octahedron, angles 79 to 103°]", "H": "1 S at 1.34 Å, facing 2 Cl at 3.05 Å (S–H···Cl 131°, beyond van der Waals contact)", "S": "1 H at 1.34 Å and 3 Ca (2 at 2.79 and 1 at 2.83 Å)", "Cl": "3 Ca (1 at 2.74 and 2 at 2.79 Å)"}, "lowest_mixture_of_other_formulas": [{"formula": "H2S", "space_group": "Pbcm", "share_of_atoms": 0.375, "formation_energy_eV_per_atom": -0.175, "structure_is_from": "the Materials Project"}, {"formula": "CaCl2", "space_group": "Pbca", "share_of_atoms": 0.375, "formation_energy_eV_per_atom": -2.808, "structure_is_by_analogy": true}, {"formula": "CaS", "space_group": "Fm-3m", "share_of_atoms": 0.25, "formation_energy_eV_per_atom": -2.485, "structure_is_from": "the Materials Project"}], "energy_above_that_mixture_meV_per_atom": 51}, "structure": {"cell": {"a": 12.333, "b": 4.166, "c": 7.327, "beta": 102.36}, "sites": [["Ca", "4i", 0.2417, 0, 0.2378], ["H", "4i", 0.4737, 0, 0.6602], ["S", "4i", 0.3626, 0, 0.6121], ["Cl", "4i", 0.1347, 0, 0.8693]], "relaxed_in": "r²SCAN+rVV10", "before_relaxation": {"source": "a calculated one, made by putting other elements into a structure from the Materials Project or the Crystallography Open Database and relaxing it with the learned potential PET-OMat", "space_group": "C2/m", "cell": {"a": 13.353, "b": 4.22, "c": 7.475, "beta": 101.81}, "sites": [["Ca", "4i", 0.2452, 0, 0.2389], ["H", "4i", 0.4552, 0, 0.6604], ["S", "4i", 0.3523, 0, 0.612], ["Cl", "4i", 0.1438, 0, 0.8756]]}}, "notes_on_the_results": {"notes": ["Through its 3 S and 3 Cl, Ca shares edges with 6 Ca.", "The strongest bonds, judged by their lengths, form layers, and the shortest contact between those is H–H at 2.57 Å.", "The CaCl₂ in the mixture lies 10 meV per atom below a measured form, which is in space group Pnnm (COD 1011280).", "No moments survive from a start with parallel spins.", "The band gap is indirect, from the zone-boundary point k = (1, 0, 0) to the zone-boundary point k = (0.5, 0.5, −0.5). The least direct gap lies at the zone-boundary point k = (1, 0, 0). Here k is in the reciprocal axes of the conventional cell."]}, "run_times": {"relaxation_and_ground_state": ["r²SCAN+rVV10 single point (8 atoms, 60 k-points, spin-polarised): 14 s on 4 vCPUs (Intel Xeon).", "r²SCAN+rVV10 relaxation, 2 runs (8 atoms): 5 s (225 k-points, 2 steps) and 17 s (60 k-points, 9 steps) on 16 vCPUs (Intel Xeon).", "r²SCAN+rVV10 single point with band energies (8 atoms, 60 k-points, bands at 88 k-points): 8 s on 16 vCPUs (Intel Xeon).", "r²SCAN+rVV10 single point with band energies (8 atoms, 60 k-points, bands at 17 k-points): 10 s on 4 vCPUs (Intel Xeon).", "Together these used 9.6 vCPU-minutes."]}}